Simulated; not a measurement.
{"formula": "Tl2NpO2F4", "space_group": "C2/m", "property": "relaxed structure and formation energy", "method": {"name": "r²SCAN", "program": "dft", "known_error": "On compounds of Pa to Cm in our tests, with or without rVV10, it missed over 50 measured formation enthalpies by 0.07 to 0.08 eV per atom and 147 volumes by 2.2% on average."}, "notes": ["A learned potential took the relaxation's first steps, and DFT finished it. No distortion of lower symmetry was looked for, except any that an order of spins or orbitals brings, so the crystal may be unstable against one.", "The values with spin–orbit coupling rest on a further run, with no atom moved and the spins started along c. All the others leave it out. With Pa to Cm we haven't tested the coupling's effect on the formation energy against measurement, and it can differ much between functionals and between programs.", "The hull is built from a list of measured and predicted phases of these elements, in the same method. Most of those were relaxed by a learned potential and then loosely by DFT, which in a few left the potential's cell as it was.", "In our tests the cohesive energies of Th to Cm missed by up to 1 eV per atom.", "Without spin–orbit coupling, which lowers free atoms of Tl, Pb, Bi and Po, the cohesive energy is too high.", "The formation energy is relative to hcp Tl, α-Np, O₂ molecules and F₂ molecules.", "Our list of phases has no other structure of this formula, so none was compared.", "A partly filled 5f shell has several states in r²SCAN, and a calculation can end in one that is up to 0.1 eV per atom above the lowest, with another gap and another ranking of the magnetic orders.", "The moments on neptunium are the spins alone, without the orbital moment, which opposes the spin and is usually as large or larger. The real moments on neptunium, and their order, may be quite different, or they may vanish.", "Neptunium has no stable isotope, so this crystal is radioactive.", "With spin–orbit coupling a gap in r²SCAN is usually too narrow, so it needn't be nearer the real one than the gap without.", "r²SCAN can choose the wrong magnetic order, or give one to a crystal that really has none."], "caution": "Some of these results are doubtful; see the notes after them.", "structure": {"cell": {"a": 10.507, "b": 6.337, "c": 4.82, "beta": 91.85}, "sites": [["Tl", "4i", 0.3374, 0, 0.6637], ["Np", "2a", 0, 0, 0], ["O", "4i", 0.1381, 0, 0.2285], ["F", "8j", 0.0874, 0.2525, 0.7635]], "relaxed_in": "r²SCAN", "before_relaxation": {"source": "a calculated one from the Alexandria database", "space_group": "C2/m", "cell": {"a": 10.765, "b": 6.441, "c": 4.982, "beta": 92.36}, "sites": [["Tl", "4i", 0.3352, 0, 0.6445], ["Np", "2a", 0, 0, 0], ["O", "4i", 0.137, 0, 0.2298], ["F", "8j", 0.0869, 0.2466, 0.7709]]}}, "values": {"formation_energy_eV_per_atom": -2.709, "energy_above_hull_meV_per_atom": 0, "cohesive_energy_eV_per_atom": 4.68, "band_gap_eV": 1.65, "gap_is_direct": false, "least_direct_gap_eV": 1.71, "density_g_per_cm3": 7.81, "volume_Å3_per_atom": 17.82, "magnetic_order": "ferromagnetic", "kind_of_order_is_decided_in_this_method": false, "net_moment_μB_per_formula_unit": 1.0, "formation_energy_with_spin_orbit_eV_per_atom": -2.681, "band_gap_with_spin_orbit_eV": 1.27, "dimensions_of_bonding": 3, "is_polar": false, "nearest_neighbours_Å": {"Np–O": 1.79, "Np–F": 2.18, "Tl–F": 2.73}, "neighbours": {"Tl": "8 F (2 at 2.73 and 6 at 3.08 to 3.25 Å) and 3 O (1 at 2.92 and 2 at 3.22 Å) [1 more O at 3.49 Å]", "Np": "2 O at 1.79 Å (180° apart) and 4 F at 2.18 Å [NpO₂F₄ octahedron, uneven bonds, angles 86 to 94°]", "O": "1 Np at 1.79 Å and 1 Tl at 2.92 Å", "F": "1 Np at 2.18 Å and 4 Tl (1 at 2.73 and 3 at 3.08 to 3.25 Å)"}, "shortest_distances_of_other_pairs_Å": {"Tl–Tl": 3.81, "Tl–Np": 3.92}, "lowest_mixture_of_other_formulas": [{"formula": "Tl3NpO2F5", "space_group": "I4_1/a", "share_of_atoms": 0.815, "formation_energy_eV_per_atom": -2.57, "structure_is_by_analogy": true}, {"formula": "NpO2F2", "space_group": "R-3m", "share_of_atoms": 0.185, "formation_energy_eV_per_atom": -3.262, "structure_is_from": "the Materials Project"}], "energy_above_that_mixture_meV_per_atom": -11}, "notes_on_the_results": {"notes": ["The lowest orders that were compared lie within 1 meV per magnetic atom of each other, so in this method the crystal would order only below about 10 K, if at all, unless other pairs of spins couple more strongly.", "Through its 3 O and 8 F, Tl shares faces with 4 Tl and 2 Np, edges with 4 Tl and 1 Np, and corners with 6 Tl and 3 Np. Through its 2 O and 4 F, Np shares faces with 4 Tl, edges with 2 Tl, and corners with 6 Tl.", "The relaxed crystal is itself among the listed phases, one from Alexandria.", "The magnetic order is undecided, since the lowest states are too close to rank with confidence.", "The band gap is indirect, from Γ to the zone-boundary point k = (0.5, 0.5, −0.5). Both edges of the gap belong to the majority spin. The least direct gap within one spin lies at a point near k = (0, 0.41, 0). r²SCAN puts the filled 5f levels of neptunium too high and the empty ones too low, so the real gap may be much wider than r²SCAN's, as it was by 1.5 to 2 eV in our tests of three dioxides. Here k is in the reciprocal axes of the conventional cell."]}, "run_times": {"relaxation_and_ground_state": ["The learned potential PET-OMat, first guess at the structure, which DFT may not use (9 atoms): 6 s on 4 vCPUs (Intel Xeon).", "r²SCAN single point, 11 runs: from 10 s (9 atoms, 36 k-points, light settings) to 59 s (18 atoms, 24 k-points, spin-polarised, light settings) on 4 vCPUs (Intel Xeon), summing to 5.9 min.", "r²SCAN single point, 6 runs (spin-polarised): from 10 s (9 atoms, 50 k-points) to 38 s (18 atoms, 24 k-points, light settings) on 16 vCPUs, summing to 2.4 min.", "r²SCAN relaxation, 4 runs (spin-polarised): from 34 s (9 atoms, 240 k-points, 2 steps) to 2.1 min (18 atoms, 120 k-points, 2 steps) on 16 vCPUs, summing to 4.0 min.", "r²SCAN single point with band energies, 2 runs (9 atoms, 240 k-points, spin-polarised): 10 s (bands at 51 k-points) and 39 s (bands at 115 k-points) on 16 vCPUs.", "r²SCAN single point with band energies (9 atoms, 36 k-points, bands at 18 k-points, spin-polarised): 22 s on 4 vCPUs (Intel Xeon).", "r²SCAN+SOC single point with band energies, 2 runs (9 atoms, 36 k-points): 16 s (bands at 18 k-points) and 48 s (with a search for the band edges over many further k-points) on 16 vCPUs (AMD EPYC).", "Together these used 2.6 vCPU-hours."]}}